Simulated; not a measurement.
{"reaction": "[ScPh3]2 → 2 ScPh3", "what": "Splitting the dimer of triphenylscandium, in the gas", "ligands": {"Ph": "phenyl"}, "about": "Each species is calculated as one uncharged molecule in vacuum, in its lowest form found, whatever its form in a real solid, liquid or vapour. Molecules are chosen to fill series, and some have never been made.", "series": ["Splitting the dimer of MPh3, in the gas", "Splitting the dimer of ScZ3, in the gas"], "method": {"program": "The DFT code, in Gaussian basis sets, with all electrons and scalar relativity (X2C).", "structures": "Shapes, conformers and spins were searched with the learned potential OrbMol-v2. The lowest few of each spin were then relaxed in PBE0-D3(BJ), which also gave the harmonic vibrations. That used x2c-TZVPPall on C and H, and the energies' basis on other atoms.", "energies": "Single points on those structures, each with a search for lower electronic states, in x2c-TZVPPall (quadruple zeta from K on) with added diffuse functions, and with no counterpoise correction. Open shells are unrestricted, and so is a singlet where that lowers it. Each species has the spin that is lowest in ωB97M-V, which is the main method. ωB97M(2) is a double hybrid.", "thermal_terms": "An ideal gas at 1 bar, of rigid rotors with PBE0-D3(BJ)'s unscaled harmonic vibrations. The entropy of modes under about 100 cm⁻¹ is damped by Grimme's formula. Only one conformer counts, so entropies and free energies of floppy molecules are rough. All the methods share these terms, and the spin–orbit shift.", "charges_and_bond_orders": "Intrinsic charges and spin populations come from the DFT code's own form of intrinsic atomic orbitals, and bond orders are Wiberg–Mayer indices in similar orbitals.", "spin_orbit_coupling": "Only degenerate radicals' first-order lowering is counted, from their PBE0 orbitals, or for a free atom from the DFT code's built-in PBE atom."}, "check_against_measurements": "This reaction counts as unchecked, as the check had too few cases like it. On 20 measured enthalpies of splitting dimers (halides of Li, Na, K, Al, Ga, In, Sn and Fe, and Al2Me6), ωB97M-V is off by a mean of 5 kJ/mol (3.1%), and passes the marks that were set beforehand.", "check_of_the_search": "Of 139 random reactions that were searched again, with 2.5 times the effort and other random starts, 0 of 263 species and 2 of 32 saddles came out over 4 kJ/mol lower. The largest fall in a barrier was 41 kJ/mol (13%). The reaction enthalpies moved by a mean of 0.1 kJ/mol (0.04%). That leaves out 1 whose repeat hadn't ended.", "products_less_reactants": {"enthalpy_at_298_K_kJ_per_mol": {"ωB97M-V": 289.5, "PBE0-D3(BJ)": 270.8, "r²SCAN-D4": 259.7, "ωB97M(2)": 302.3}, "agreement": "The 4 values agree on its sign. They span 43 kJ/mol, or 15% of ωB97M-V's.", "its_parts_kJ_per_mol": {"ωB97M-V electronic energy": 299.8, "spin–orbit shift": 0.0, "PBE0-D3(BJ) zero-point energy": -9.8, "heating to 298 K": -0.5}, "PBE0-D3(BJ)_entropy_at_298_K_J_per_mol_K": 220, "ωB97M-V_Gibbs_energy_at_1_bar_kJ_per_mol": {"298 K": 224, "500 K": 178, "700 K": 133}, "D3(BJ)_dispersion's_part_of_PBE0's_value_kJ_per_mol": 63.5}, "ceilings_on_the_rate": {"method": "A rough ceiling, as no path was searched: the equilibrium constant, times the rate at which the two products would rejoin if every collision of hard spheres 5 Å across did so, and at most kT/h. A barrier to rejoining, a change of spin or the need to line up makes the real rate lower, perhaps by powers of ten. It's the forward rate alone, in the high-pressure limit, so a small molecule at a reactor's pressure can be far slower, and a surface far faster. The rates aren't checked against measurements, and an error of 10 kJ/mol changes one 8-fold at 300 °C. The methods share their entropies, whose error can be tenfold too, and isn't in the spread.", "200 °C": {"log10_of_the_rate_per_s": {"ωB97M-V": -11.1, "PBE0-D3(BJ)": -9.1, "r²SCAN-D4": -7.9, "ωB97M(2)": -12.6}, "spread_across_methods_in_powers_of_ten": 4.7, "in_ωB97M-V": {"set_by": "the products' parting", "ΔH_kJ_per_mol": 287, "log10_of_the_prefactor_of_exp(−ΔH/RT)_per_s": 20.6}}, "300 °C": {"log10_of_the_rate_per_s": {"ωB97M-V": -5.6, "PBE0-D3(BJ)": -3.9, "r²SCAN-D4": -2.9, "ωB97M(2)": -6.8}, "spread_across_methods_in_powers_of_ten": 3.9, "in_ωB97M-V": {"set_by": "the products' parting", "ΔH_kJ_per_mol": 286, "log10_of_the_prefactor_of_exp(−ΔH/RT)_per_s": 20.4}}, "400 °C": {"log10_of_the_rate_per_s": {"ωB97M-V": -1.7, "PBE0-D3(BJ)": -0.2, "r²SCAN-D4": 0.6, "ωB97M(2)": -2.7}, "spread_across_methods_in_powers_of_ten": 3.3, "in_ωB97M-V": {"set_by": "the products' parting", "ΔH_kJ_per_mol": 284, "log10_of_the_prefactor_of_exp(−ΔH/RT)_per_s": 20.4}}}, "species": [{"species": "[ScPh3]2", "name": "triphenylscandium dimer", "formula": "C36H30Sc2", "spin": "singlet", "starts_relaxed": {"by the learned potential": 88, "by DFT, until clearly higher": 3}, "in_PBE0-D3(BJ)": {"bonds_to_the_centre": [{"ligand": "Ph", "count": 3, "distances_Å": {"Sc–C": 2.206}, "bond_order": 0.71, "relaxed_force_constant_N_per_m": 154, "ligand's_intrinsic_charge_e": -0.48}, {"ligand": "Ph", "count": 1, "binds": "bridging", "distances_Å": {"Sc–C": [2.283, 2.634]}, "sum_of_those_bonds'_orders": 0.68, "ligand's_intrinsic_charge_e": -0.33}, {"ligand": "Ph", "count": 1, "distances_Å": {"Sc–C": 2.193}, "bond_order": 0.72, "relaxed_force_constant_N_per_m": 146, "ligand's_intrinsic_charge_e": -0.46}, {"ligand": "Ph", "count": 1, "binds": "bridging", "distances_Å": {"Sc–C": [2.287, 2.62]}, "sum_of_those_bonds'_orders": 0.67, "ligand's_intrinsic_charge_e": -0.33}], "angles_degrees": {"C–Sc–C": [74, 101, 111, 112, 116, 130]}, "distance_between_the_centres_Å": 3.897, "bond_order_between_the_centres": 0.0, "centre's_charge_e": {"intrinsic": 1.26, "Bader": 1.89}, "dipole_moment_D": 0.99, "highest_filled_level_eV": -6.58, "orbital_gap_eV": 4.42, "zero_point_energy_kJ_per_mol": 1420.7, "entropy_at_298_K_J_per_mol_K": 915, "strongest_harmonic_infrared_bands_[cm⁻¹,km/mol]": [[296, 170], [321, 134], [721, 219], [773, 123], [3202, 146]], "atoms_Å": "Sc 0.000 0.000 0.000; C 2.243 -2.086 0.911; C 3.521 -2.559 1.180; C 4.623 -1.750 0.942; C 4.439 -0.473 0.434; C 3.154 -0.018 0.166; C 2.017 -0.802 0.398; H 1.400 -2.742 1.116; H 3.659 -3.558 1.579; H 5.623 -2.114 1.152; H 5.295 0.166 0.247; H 3.049 0.988 -0.240; C -1.416 2.551 1.264; C -1.808 3.885 1.391; C -0.955 4.899 0.960; C 0.293 4.568 0.434; C 0.655 3.227 0.304; C -0.186 2.167 0.694; H -2.113 1.782 1.581; H -2.785 4.130 1.785; H -1.267 5.935 1.015; H 0.955 5.349 0.082; H 1.613 3.011 -0.159; C -1.005 -1.162 2.519; C -1.787 -1.587 3.588; C -3.137 -1.832 3.394; C -3.694 -1.652 2.135; C -2.898 -1.230 1.079; C -1.531 -0.972 1.233; H 0.053 -0.978 2.710; H -1.344 -1.724 4.568; H -3.755 -2.162 4.221; H -4.750 -1.841 1.979; H -3.373 -1.095 0.110; Sc -1.473 3.382 -1.257; C -4.334 4.205 -2.122; C -5.715 4.178 -2.283; C -6.479 3.277 -1.558; C -5.856 2.409 -0.671; C -4.477 2.452 -0.516; C -3.671 3.345 -1.235; H -3.763 4.919 -2.711; H -6.195 4.858 -2.979; H -7.555 3.250 -1.681; H -6.447 1.702 -0.099; H -4.027 1.759 0.193; C 0.433 0.980 -2.406; C 0.857 -0.340 -2.557; C -0.052 -1.382 -2.372; C -1.381 -1.086 -2.081; C -1.784 0.245 -1.943; C -0.893 1.326 -2.075; H 1.178 1.764 -2.514; H 1.895 -0.563 -2.766; H 0.281 -2.409 -2.430; H -2.089 -1.889 -1.923; H -2.819 0.442 -1.683; C -0.568 6.330 -2.443; C -0.182 7.167 -3.481; C 0.040 6.643 -4.747; C -0.135 5.285 -4.965; C -0.527 4.463 -3.914; C -0.754 4.954 -2.620; H -0.736 6.779 -1.466; H -0.052 8.229 -3.306; H 0.344 7.291 -5.560; H 0.030 4.868 -5.953; H -0.665 3.403 -4.127"}}, {"species": "ScPh3", "name": "triphenylscandium", "formula": "C18H15Sc", "spin": "singlet", "starts_relaxed": {"by the learned potential": 40, "by DFT, until clearly higher": 2}, "in_PBE0-D3(BJ)": {"bonds_to_the_centre": [{"ligand": "Ph", "count": 2, "distances_Å": {"Sc–C": 2.14}, "bond_order": 0.71, "relaxed_force_constant_N_per_m": 192, "ligand's_intrinsic_charge_e": -0.41}, {"ligand": "Ph", "count": 1, "distances_Å": {"Sc–C": 2.191}, "bond_order": 0.72, "relaxed_force_constant_N_per_m": 161, "ligand's_intrinsic_charge_e": -0.48}], "angles_degrees": {"C–Sc–C": [117, 125]}, "centre's_charge_e": {"intrinsic": 1.3, "Bader": 1.91}, "dipole_moment_D": 1.45, "highest_filled_level_eV": -6.73, "orbital_gap_eV": 5.28, "zero_point_energy_kJ_per_mol": 705.4, "entropy_at_298_K_J_per_mol_K": 567, "strongest_harmonic_infrared_bands_[cm⁻¹,km/mol]": [[340, 92], [365, 137], [713, 141], [2917, 102], [3206, 80]], "atoms_Å": "Sc 0.000 0.000 0.000; C 1.601 1.072 -1.637; C 2.476 1.778 -2.460; C 1.984 2.310 -3.637; C 0.643 2.135 -3.972; C -0.207 1.434 -3.134; C 0.251 0.878 -1.936; H 2.058 0.633 -0.728; H 3.518 1.901 -2.190; H 2.641 2.862 -4.298; H 0.266 2.556 -4.898; H -1.247 1.320 -3.420; C -2.270 1.403 2.192; C -2.207 2.095 3.389; C -0.989 2.272 4.042; C 0.169 1.751 3.497; C 0.077 1.054 2.295; C -1.123 0.858 1.607; H -3.233 1.287 1.704; H -3.111 2.507 3.825; H -0.950 2.817 4.978; H 1.121 1.876 3.998; H 1.029 0.623 1.925; C 1.730 -2.572 -0.621; C 2.299 -3.822 -0.416; C 2.150 -4.455 0.810; C 1.433 -3.833 1.823; C 0.870 -2.583 1.604; C 0.999 -1.912 0.378; H 1.864 -2.102 -1.593; H 2.858 -4.305 -1.210; H 2.592 -5.430 0.976; H 1.315 -4.325 2.782; H 0.314 -2.122 2.417"}}], "notes_on_the_results": {"remarks": ["The dimer is bridged by 2 Ph."]}, "run_times": ["search over shapes, conformers and spins, with the learned potential OrbMol-v2, 2 runs (34 to 68 atoms): 270 to 1,840 s each on 4 vCPUs (AMD EPYC).", "PBE0-D3(BJ) relaxations and vibrations, in the DFT code (68 atoms): 282 s on one H200.", "single points in four functionals, with PBE0's charges and bond orders, in the DFT code (68 atoms): 60 s on one H200.", "PBE0-D3(BJ) relaxations and vibrations, in the DFT code (34 atoms): 657 s on 16 vCPUs (AMD EPYC).", "single points in four functionals, with PBE0's charges and bond orders, in the DFT code (34 atoms): 285 s on 16 vCPUs (AMD EPYC)."]}